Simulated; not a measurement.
{"formula": "Cs2TlSb", "space_group": "P2_1/m", "property": "band gap", "method": {"name": "HSE06, without phonons or spin–orbit coupling, but for the values that name the coupling", "program": "dft", "known_error": "In our tests on 27 semiconductors to which it gave under 1 eV, HSE06 missed the measured gap by 0.2 eV on average."}, "notes": ["HSE06's band edges were sought on its k-mesh, at points where the ground state's bands lie at or near their edges, and where its own levels pointed to a narrower gap. So a place that symmetry doesn't fix is usually taken from those bands, and is only rough.", "The change that spin–orbit coupling makes to the gap is from HSE06 made self-consistent with it.", "In our tests on 16 gaps under 4 eV, HSE06 with the coupling was 0.2 eV narrower than measured on average, and it can be 1 eV narrower in an ionic crystal.", "Coordinates of k are in the reciprocal axes of the conventional cell."], "caution": "The crystal's structure or ground state is in some doubt; see the notes after the results.", "structure": {"cell": {"a": 7.74, "b": 4.738, "c": 11.042, "beta": 108.98}, "sites": [["Cs", "2e", 0.2152, 0.25, 0.4244], ["Cs", "2e", 0.7325, 0.25, 0.926], ["Tl", "2e", 0.6488, 0.25, 0.2801], ["Sb", "2e", 0.1569, 0.25, 0.7815]], "relaxed_in": "r²SCAN+rVV10", "starting_structure": "a calculated one from the Alexandria database"}, "values": {"band_gap_eV": 0.83, "gap_type": "indirect", "valence_top_at": "near k = (0.2, 0, −0.43)", "conduction_bottom_at": "near k = (0.28, 0, −0.17)", "least_direct_gap_eV": 0.88, "least_direct_gap_at": "near k = (0.27, 0, −0.27)", "band_gap_with_spin_orbit_eV": 0.77, "least_direct_gap_with_spin_orbit_eV": 0.8}, "ground_state": {"method": "r²SCAN+rVV10", "program": "dft", "energy_above_hull_meV_per_atom": 23, "band_gap_eV": 0.55, "band_gap_with_spin_orbit_eV": 0.51, "magnetic_order": "none"}, "notes_on_the_results": {"notes": ["At their nearest, the two edges' k-points lie 0.19 Å⁻¹ apart.", "The coupling changes the ground state's gap by at most a third, and on average narrows its direct gaps by under a third of the least one, so the bands are taken not to be inverted by it.", "The remaining notes are on the crystal's structure and ground state.", "The crystal lies 23 meV per atom above another structure of this formula, one built by analogy with a form of Cs₂PbSb, in space group Imm2."]}, "run_times": {"this_property": ["HSE06 single point with band energies (8 atoms, 50 k-points, bands at 9 k-points): 29 s on 32 vCPUs (Intel Xeon).", "HSE06 single point with band energies, 2 runs (8 atoms, bands at 9 k-points): 13 s (30 k-points) and 17 s (12 k-points) on 16 vCPUs.", "HSE06+SOC single point with band energies (8 atoms, 30 k-points, bands at 5 k-points): 2.1 min on 32 vCPUs (Intel Xeon).", "Together these used 90 vCPU-minutes."]}}